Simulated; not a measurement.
{"formula": "Ag5SbS4", "space_group": "Cmc2_1", "property": "relaxed structure and ground state", "method": {"name": "r²SCAN+rVV10", "program": "dft", "spin_orbit_shift_from": {"band gap": "r²SCAN+rVV10+SOC", "formation energy": "r²SCAN+rVV10+SOC"}, "in_general": "The crystal is relaxed with density functional theory in a plane-wave PAW code, using r²SCAN+rVV10, with spin. That is r²SCAN, a meta-GGA functional, with the nonlocal rVV10 term for dispersion forces. DFT starts from a learned potential's guess (PET-MAD or PET-OMat) where that lies near the starting structure, and from the starting structure too where the guess goes far. A few collinear magnetic orders are tried wherever a moment survives, and the relaxation keeps the starting symmetry unless such an order lowers it. All this is at 0 K, for perfectly ordered crystals, without zero-point energy, spin–orbit coupling or a Hubbard U."}, "structure": {"cell": {"a": 7.783, "b": 12.312, "c": 8.58}, "sites": [["Ag", "4a", 0, 0.1467, 0], ["Ag", "8b", 0.191, 0.0592, 0.3324], ["Ag", "8b", 0.1824, 0.3754, 0.1492], ["Sb", "4a", 0, 0.3275, 0.5634], ["S", "4a", 0, 0.0314, 0.635], ["S", "4a", 0, 0.4857, 0.9572], ["S", "8b", 0.2315, 0.2648, 0.3916]], "relaxed_in": "r²SCAN+rVV10", "starting_structure": "a measured one from the Crystallography Open Database", "before_relaxation": {"space_group": "Cmc2_1", "cell": {"a": 7.833, "b": 12.458, "c": 8.527}, "sites": [["Ag", "4a", 0, 0.1451, 0], ["Ag", "8b", 0.1861, 0.0648, 0.3393], ["Ag", "8b", 0.1856, 0.3769, 0.1554], ["Sb", "4a", 0, 0.3309, 0.5687], ["S", "4a", 0, 0.0276, 0.6461], ["S", "4a", 0, 0.4858, 0.964], ["S", "8b", 0.2294, 0.267, 0.4008]]}}, "values": {"volume_Å3_per_atom": 20.56, "density_g_per_cm3": 6.38, "formation_energy_eV_per_atom": -0.174, "cohesive_energy_eV_per_atom": 3.27, "band_gap_eV": 1.04, "least_direct_gap_eV": 1.04, "formation_energy_with_spin_orbit_eV_per_atom": -0.169, "band_gap_with_spin_orbit_eV": 0.99, "magnetic_order": "none"}, "measured": ["Measured at an unlisted temperature: a = 7.833 Å, b = 12.458 Å and c = 8.527 Å (Leitl et al., Mineralogical Magazine, 2009; COD 9013429). The relaxed volume is 1.2% smaller. In the measured cell, the relaxed fractional coordinates put every atom within 0.08 Å of its measured place."], "notes_on_the_results": {"notes": ["Relaxed Ag₅SbS₄: space group Cmc2_1, 20 atoms in the primitive cell, 20.56 Å³ per atom, 6.38 g/cm³", "Neighbours: Ag1 has 3 S (1 at 2.48 and 2 at 2.53 Å) [AgS₃ trigonal plane]. Ag2 has 4 S at 2.51 to 3.01 Å and 3 Ag (1 at 2.93, 1 at 2.97 and 1 at 3.00 Å) [AgS₄, with angles of 90 to 135°]. Ag3 has 4 S at 2.51 to 2.88 Å and 3 Ag (1 at 2.84, 1 at 2.93 and 1 at 3.00 Å) [AgS₄, with angles of 87 to 154°; 1 more S at 3.45 Å]. Sb has 3 S (2 at 2.45 and 1 at 2.47 Å) [SbS₃ trigonal pyramid]. S1 has 7 Ag at 2.48 to 3.01 Å. S2 and S3 have 1 Sb at 2.45 to 2.47 Å and 4 Ag at 2.51 to 2.88 Å. The shortest Ag–Sb distance is 3.59 Å.", "Formation energy: −0.174 eV per atom, from fcc Ag (space group Fm-3m), rhombohedral Sb (space group R-3m) and orthorhombic S₈ (space group Fddd).", "Magnetism: no moments survive from a start with parallel spins.", "Band gap (r²SCAN+rVV10): 1.04 eV, direct, at Γ.", "Band gap in r²SCAN+rVV10, with spin–orbit coupling: 0.99 eV, against 1.04 eV without it. With it the least direct gap is 1.00 eV.", "In r²SCAN+rVV10 the coupling raises the formation energy by 0.005 eV per atom, to −0.169."]}, "run_times": {"this_calculation": ["r²SCAN+rVV10 single point, 2 runs (20 atoms): 20 s (16 k-points) and 43 s (3×3×3 k-mesh, spin-polarised) on 4 vCPUs (Intel Xeon).", "r²SCAN+rVV10 single point (20 atoms, 90 k-points): 16 s on 16 vCPUs (AMD EPYC).", "r²SCAN+rVV10 relaxation (20 atoms, 3×3×3 k-mesh, 9 steps): 18 s on 16 vCPUs (AMD EPYC).", "r²SCAN+rVV10 single point with band energies, 2 runs (20 atoms, 36 k-points): 14 s (bands at 16 k-points) and 20 s (bands at 54 k-points) on 16 vCPUs (AMD EPYC).", "r²SCAN+rVV10 single point with band energies (20 atoms, 36 k-points, bands at 7 k-points): 44 s on 4 vCPUs (Intel Xeon).", "r²SCAN+rVV10+SOC single point with band energies (20 atoms, 16 k-points, bands at 13 k-points): 54 s on 16 vCPUs (Intel Xeon).", "Together these used 40 vCPU-minutes."]}}